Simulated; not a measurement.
{"formula": "YbPt(CO3)2", "space_group": "P-1", "property": "Bader charges", "method": {"name": "r²SCAN, with Bader's analysis of the density", "program": "our DFT code", "known_error": "In our tests on over 100 crystals, our DFT code's and VASP's mean charges of an element differed by 0.01 e in the median, and by about 0.3 e at most, in perchlorates, where our DFT code's match a calculation with all the electrons."}, "notes": ["Sites are numbered by element in the order of the structure's list, and are given only where an element's atoms differ by 0.05 e or more.", "A Bader charge is not an oxidation state: in a salt it's usually smaller, and in an alloy it also counts how the atoms share the space.", "Our own script averages the atoms' charges, and gives any maximum of the density on a bond between two like atoms of a non-metal or metalloid to those atoms.", "Electrons between the atoms, as in an electride, count as an atom's unless the density has a maximum there.", "The values leave out spin–orbit coupling.", "The remaining notes are on the crystal's structure and ground state.", "r²SCAN binds trivalent Yb too weakly, by about 0.6 eV for each Yb atom beyond its usual error, and divalent YbCl₂ by 0.4, in our tests against measurement.", "r²SCAN can give a metal moments that are too large, or that the real one lacks, and can choose the wrong order."], "caution": "The crystal's structure or ground state is in some doubt; see the notes after the results.", "values": {"mean_charges_e": {"Yb": 1.91, "Pt": 0.87, "C": 2.34, "O": -1.24}, "charges_of_unlike_sites_e": {"O1": -1.18, "O2": -1.23, "O3": -1.32}, "mean_basin_volumes_Å3": {"Yb": 14.1, "Pt": 23.1, "C": 3.1, "O": 13.4}}, "structure": {"cell": {"a": 4.143, "b": 4.915, "c": 6.553, "alpha": 96.81, "beta": 95.55, "gamma": 109.02}, "sites": [["Yb", "1a", 0, 0, 0], ["Pt", "1g", 0, 0.5, 0.5], ["C", "2i", 0.5047, 0.3695, 0.7771], ["O", "2i", 0.183, 0.2768, 0.6988], ["O", "2i", 0.2779, 0.3975, 0.2723], ["O", "2i", 0.4082, 0.7663, 0.0867]], "relaxed_in": "r²SCAN", "starting_structure": "a calculated one from the Alexandria database"}, "ground_state": {"method": "r²SCAN", "program": "our DFT code", "energy_above_hull_meV_per_atom": 137, "magnetic_order": "ferrimagnetic", "kind_of_order_is_decided_in_this_method": false}, "notes_on_the_results": {"notes": ["The remaining notes are on the crystal's structure and ground state.", "The magnetic order is undecided, since the lowest states are too close to rank with confidence.", "r²SCAN puts ytterbium's filled 4f states too high, which often closes a gap, and then makes its magnetic order unreliable. In that functional the crystal's electrons nearly fill whole bands, so the real one may well be a semiconductor.", "Spin–orbit coupling takes the ground state's density of states at the Fermi level from 0.48 to 0.69 per eV per atom. So large a change may come from a sharp peak, and is then unreliable.", "Its moment on Yb probably comes from its 4f states lying too high, since divalent Yb has none."]}, "run_times": {"this_property": ["Our DFT code, r²SCAN single point with Bader charges (10 atoms, 768 k-points, spin-polarised): 5.0 min on 16 vCPUs (Intel Xeon)."]}}